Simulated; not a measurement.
{"formula": "Tl3VS4", "space_group": "I-43m", "property": "Pockels effect", "method": {"name": "r²SCAN perturbation theory for χ⁽²⁾, the Raman tensors and the Born charges, and r²SCAN+rVV10 finite displacements for the vibrations at Γ, in a clamped cell at 0 K and at low optical frequency", "program": "The DFT code, with our own scripts for combining those by Veithen, Gonze and Ghosez's formula", "known_error": "In our tests on ten bulk crystals with gaps over 1.5 eV in r²SCAN, a main entry was typically 16% from the measured one and 0.6 to 1.3 times it, but three or four times off against films of AlN and GaN, and other entries were rougher."}, "notes": ["r is in Voigt's notation, with x, y and z along a, b and c. Symmetry gives the entries that aren't listed, and all change sign in the inverted crystal.", "Each largest value is over all polarisations of the light and directions of the field. The field's sense, which isn't given, is the one that makes r positive, and its parts' signs follow that.", "A field E changes the refractive index n by −n³rE/2.", "A direction in square brackets is a lattice vector's.", "The tests that give the known error had no compound of Tl.", "The values leave out spin–orbit coupling.", "The remaining notes are on the crystal's structure and ground state.", "The gap in r²SCAN+rVV10 is typically 20 to 30% too narrow, by our tests."], "structure": {"cell": {"a": 7.503}, "sites": [["Tl", "6b", 0, 0.5, 0.5], ["V", "2a", 0, 0, 0], ["S", "8c", 0.1657, 0.1657, 0.1657]], "relaxed_in": "r²SCAN+rVV10", "starting_structure": "a measured one from the Crystallography Open Database"}, "values": {"largest_r_pm_per_V": 1.77, "largest_n3r_pm_per_V": 36.0, "largest_n3r_over_the_permittivity_along_the_field_pm_per_V": 1.86, "of_the_largest_r": {"light_polarised": "along [111]", "field": "along [111]", "electrons_part_pm_per_V": 1.47, "ions_part_pm_per_V": 0.3, "clamped_permittivity_along_the_field": 19.4, "vibrations_that_give_most": [{"frequency_cm-1": 84, "part_pm_per_V": 0.5, "kinetic_energy": "47% on S, 30% on Tl and 23% on V"}, {"frequency_cm-1": 33, "part_pm_per_V": -0.5, "kinetic_energy": "92% on Tl"}, {"frequency_cm-1": 472, "part_pm_per_V": 0.28, "kinetic_energy": "55% on V and 45% on S"}]}, "r_pm_per_V": {"r41": -1.54}, "electrons_parts_pm_per_V": {"r41": -1.27}, "ions_parts_pm_per_V": {"r41": -0.26}, "refractive_index": 2.729}, "ground_state": {"method": "r²SCAN+rVV10", "program": "dft", "energy_above_hull_meV_per_atom": 0, "magnetic_order": "none"}, "notes_on_the_results": {"notes": ["The electrons' response keeps r²SCAN's own gap, which is about 2.1 eV on its k-mesh, though a mesh can miss the band edges. The cell is clamped, as above its acoustic resonances, so the part that a piezoelectric strain adds is left out.", "The product n³r is largest for about the same light and field as r.", "The ratio of n³r to the clamped permittivity along the field is largest for about the same light and field as r."]}, "run_times": {"this_property": ["r²SCAN DFPT Raman tensors and χ⁽²⁾ with their ground state (8 atoms, 4×4×4 k-mesh, further k-points of its own for the field's response): 63 s on 16 vCPUs (Intel Xeon).", "r²SCAN+rVV10 finite-difference Γ-point phonons with their ground state (8 atoms, 5×5×5 k-mesh): 21 s on 16 vCPUs (AMD EPYC).", "r²SCAN DFPT permittivity and Born charges with their ground state (8 atoms, 5×5×5 k-mesh, further k-points of its own for the field's response): 11 s on 4 vCPUs (AMD EPYC).", "Together these used 23 vCPU-minutes."]}}